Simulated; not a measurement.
{"material": "amorphous SiO₂/largely crystalline HfO₂ with an oxide layer of Pa", "family": "dipole layers between amorphous silica and largely crystalline hafnia", "design": {"dopant": "Pa", "codopant": null, "share": 50}, "added_cations_1e14_per_cm2": {"Pa": 7.26}, "method": "Learned potentials made this structure. NEP89 quenched the two films, and PET-MAD relaxed them, and then, with every mass set to 25 u, melted the middle of the stack at 5000 K, held it at 3200 K for 4.5 ps, cooled it to 1400 K in 9 ps and then to 100 K, and relaxed it. r²SCAN at 500 eV (PAW, Γ point, dipole correction) then relaxed it for up to 12 steps, towards 0.12 eV/Å. Atoms tagged 0 stayed where the potentials put them, and those tagged 2 moved as one body. The undoped stacks' and crystalline oxides' values were calculated beforehand in the DFT code, with the same PAW files. A threshold shift is the vacuum step of a blank, which is the same stack with a layer of HfO₂, less this stack's.", "check_against_measurements": "This method missed its check: for six elements, differences between mean shifts were 0.32 V off, where 0.25 was allowed and predicting no change gives 0.44. That supports a large change's direction, and not its size. The other quantities are unchecked. No measured shift was compared for Pa.", "limits": "There is no silicon channel, gate metal or fixed charge, and the layer was put at the interface by hand. The potentials have no explicit long-range electrostatics. PET-MAD's energies favour large dipoles more than r²SCAN's do, so it probably exaggerates differences between layers. The slab's free faces can set its gap. The melt's height is fixed by an assumed volume for each oxide, which the added thickness mostly repeats.", "note": "This is one small glass. Its step scatters from glass to glass by 0.6 to 1.2 V, depending on the layer, so only the mean of many is a prediction. A state's shares are as the DFT code divides it among the atoms, and another division would give other shares.", "zero_of_the_shifts": "The blank only adds HfO₂ to HfO₂, which should shift nothing, yet its vacuum step lies 0.26 ± 0.05 V from that of the stack with no layer, for an unknown cause. So the zero of these shifts is unsure by about that much, and those from the blank were mostly more negative than the measured ones.", "threshold_shift_of_all_cells_V": {"mean": -0.263, "standard_error": 0.056, "cells": 127, "mean_from_the_stack_with_no_layer": 0.001}, "r2SCAN": {"vacuum_step_hafnia_less_silica_eV": -1.833, "slab_gap_eV": 2.945, "highest_filled_state_shares": {"Si": 0.0, "O": 0.9, "Hf": 0.01, "Pa": 0.08}, "lowest_empty_state_shares": {"Si": 0.0, "O": 0.11, "Hf": 0.0, "Pa": 0.88}, "threshold_shift_V": 0.428, "largest_force_left_eV_per_angstrom": 0.06, "dopants": {"Pa": {"effective_coordination_number": 5.59, "oxygen_bond_angstrom": 2.181, "share_of_its_oxygens_on_Si": 0.24, "share_of_its_oxygens_on_Hf": 0.52}}, "Si_O_Si_bridges": 44, "oxygens_on_one_Si": 8, "O_O_bonds": 0}, "structure_from_the_learned_potentials": {"cell_angstrom": [10.5, 10.5, 30.0], "elements": "Si O Si O O Si Si O Si O O O O Si O Si O O O O Si O Si O O Si Si Si O O O O Si O O Si O O O Si O O O Si O Si O O O O O O O Si Si O O O O O O O Si Si Si O Si O O Si O O O Hf O O O Hf Hf O Hf O O O O O O O O O O Hf O O O Hf O O O Hf O O O O O Hf O O O Hf O Hf O Hf Hf O Hf O O O O O Hf Hf O Hf Hf O O O Hf O Hf Hf O O Hf O O O Hf O Hf Hf O O O O O O O O O Pa Pa O O O O Pa O O O Pa Pa O Pa Pa O Pa O O", "tags": "0000110001101111111110100001111010101101010011010100110011100000000011001221112122121221222111111121221122212212212212111222111122122112212221111111111111111111111111111111", "positions_angstrom": [[4.75, 7.036, 8.783], [2.42, 5.132, 6.037], [0.911, 1.338, 6.302], [9.968, 1.146, 5.533], [7.768, 0.186, 12.121], [7.246, 5.531, 9.478], [4.015, 5.354, 6.415], [6.361, 6.863, 8.993], [9.177, 10.267, 5.966], [10.403, 8.223, 10.152], [8.948, 3.69, 16.919], [8.077, 5.046, 8.136], [4.422, 7.842, 16.985], [3.793, 1.171, 10.817], [6.291, 4.42, 10.283], [0.36, 8.139, 11.735], [2.909, 4.363, 10.532], [10.12, 6.83, 12.304], [4.395, 0.932, 9.337], [2.225, 8.81, 9.334], [1.658, 4.694, 9.52], [4.184, 5.686, 8.024], [3.084, 8.68, 10.708], [8.884, 2.545, 8.248], [4.571, 6.675, 5.627], [6.017, 2.934, 6.39], [1.333, 4.062, 6.631], [8.262, 1.099, 10.894], [2.003, 8.047, 11.766], [7.336, 6.786, 12.648], [3.696, 10.083, 11.331], [9.097, 10.41, 7.606], [1.899, 3.318, 11.386], [2.568, 8.235, 5.646], [2.299, 1.782, 10.981], [8.727, 3.839, 7.275], [10.411, 9.327, 12.736], [6.989, 1.168, 9.895], [7.56, 3.459, 6.185], [8.692, 6.112, 12.083], [10.188, 4.301, 6.638], [8.707, 2.556, 11.414], [1.618, 2.688, 5.796], [0.97, 7.788, 8.999], [1.325, 6.229, 9.192], [10.389, 9.39, 14.373], [4.386, 8.223, 7.723], [9.155, 10.387, 14.802], [6.209, 0.022, 7.642], [9.558, 0.652, 10.011], [0.701, 8.116, 7.464], [10.209, 9.089, 5.446], [0.607, 3.869, 10.49], [5.549, 3.813, 11.654], [6.171, 10.5, 6.012], [0.667, 1.459, 7.902], [8.434, 5.944, 10.487], [4.743, 2.359, 11.468], [4.217, 7.545, 10.276], [5.818, 1.536, 5.551], [7.659, 10.104, 5.436], [1.819, 3.884, 8.152], [4.148, 8.184, 6.1], [5.887, 1.155, 8.752], [1.2, 8.951, 6.16], [4.926, 4.071, 5.998], [9.696, 1.158, 8.492], [5.078, 9.391, 5.511], [1.784, 3.57, 12.94], [8.272, 3.281, 12.783], [1.77, 10.483, 6.172], [5.759, 2.565, 7.961], [1.531, 7.606, 20.844], [4.333, 2.427, 24.14], [0.332, 9.43, 22.551], [6.595, 4.188, 20.738], [7.012, 1.379, 15.991], [5.552, 9.475, 20.42], [6.998, 7.677, 23.037], [3.679, 5.776, 15.025], [4.335, 5.925, 24.139], [3.189, 0.677, 24.561], [3.771, 5.976, 18.776], [5.632, 7.675, 24.509], [1.067, 5.651, 18.674], [0.334, 5.929, 22.551], [5.583, 9.429, 22.553], [9.343, 0.722, 17.658], [0.38, 4.176, 24.506], [8.108, 2.427, 22.748], [8.111, 5.927, 22.746], [5.334, 2.487, 20.438], [6.721, 7.628, 20.917], [6.648, 3.293, 12.767], [4.016, 2.484, 18.802], [5.204, 5.975, 20.444], [4.26, 7.816, 20.474], [1.534, 0.671, 20.901], [8.439, 4.177, 24.559], [0.192, 2.246, 20.452], [5.58, 2.428, 22.553], [3.191, 7.678, 24.561], [1.796, 9.503, 18.985], [9.434, 7.765, 20.849], [0.329, 2.426, 22.548], [9.584, 2.426, 24.136], [3.188, 4.178, 24.564], [4.112, 2.886, 14.927], [5.63, 4.176, 24.509], [9.587, 9.426, 24.139], [7.192, 9.397, 19.053], [9.584, 5.926, 24.136], [0.382, 0.678, 24.508], [3.21, 8.014, 18.665], [1.748, 4.177, 23.035], [2.861, 9.428, 22.749], [0.284, 9.256, 20.347], [5.583, 5.926, 22.552], [1.919, 7.883, 16.925], [6.529, 2.118, 18.735], [1.023, 2.41, 15.637], [8.441, 0.679, 24.564], [4.335, 9.427, 24.138], [6.998, 0.677, 23.038], [4.023, 4.215, 20.591], [8.107, 7.513, 19.27], [4.719, 5.804, 16.763], [1.468, 2.375, 18.915], [2.858, 2.428, 22.75], [2.862, 5.926, 22.749], [2.612, 4.174, 19.052], [5.631, 0.679, 24.51], [1.747, 0.676, 23.034], [0.203, 6.065, 20.485], [3.214, 0.693, 17.011], [8.11, 9.427, 22.755], [1.749, 7.677, 23.035], [3.796, 8.301, 14.023], [8.44, 7.674, 24.563], [0.382, 7.678, 24.507], [6.997, 4.177, 23.035], [9.572, 0.416, 20.439], [8.04, 0.788, 19.185], [2.883, 0.722, 19.187], [8.966, 2.752, 19.583], [8.928, 4.724, 12.873], [4.355, 9.709, 18.779], [6.373, 6.157, 18.794], [1.305, 10.007, 14.888], [4.248, 0.737, 20.709], [0.677, 5.306, 15.559], [8.65, 2.38, 14.055], [8.888, 5.524, 19.848], [3.279, 9.425, 15.606], [5.431, 6.79, 13.626], [4.828, 5.046, 12.419], [3.174, 4.199, 17.058], [6.177, 6.234, 15.397], [6.517, 8.859, 14.198], [0.036, 6.868, 16.878], [5.912, 4.081, 17.049], [10.094, 7.994, 15.118], [1.189, 4.174, 20.841], [2.248, 4.071, 15.002], [4.934, 2.139, 16.609], [4.831, 0.324, 14.968], [9.558, 1.86, 15.981], [7.722, 4.3, 18.46], [9.945, 8.304, 18.545], [6.947, 0.255, 14.115], [8.527, 6.397, 17.47], [6.777, 0.742, 20.922]]}, "structure_after_r2SCAN": {"cell_angstrom": [10.5, 10.5, 30.0], "elements": "Si O Si O O Si Si O Si O O O O Si O Si O O O O Si O Si O O Si Si Si O O O O Si O O Si O O O Si O O O Si O Si O O O O O O O Si Si O O O O O O O Si Si Si O Si O O Si O O O Hf O O O Hf Hf O Hf O O O O O O O O O O Hf O O O Hf O O O Hf O O O O O Hf O O O Hf O Hf O Hf Hf O Hf O O O O O Hf Hf O Hf Hf O O O Hf O Hf Hf O O Hf O O O Hf O Hf Hf O O O O O O O O O Pa Pa O O O O Pa O O O Pa Pa O Pa Pa O Pa O O", "tags": "0000110001101111111110100001111010101101010011010100110011100000000011001221112122121221222111111121221122212212212212111222111122122112212221111111111111111111111111111111", "positions_angstrom": [[4.75, 7.036, 8.783], [2.42, 5.132, 6.037], [0.911, 1.338, 6.302], [9.968, 1.146, 5.533], [7.793, 0.152, 12.143], [7.25, 5.53, 9.47], [4.015, 5.354, 6.415], [6.361, 6.863, 8.993], [9.177, 10.267, 5.966], [10.408, 8.208, 10.164], [9.16, 3.515, 16.967], [8.077, 5.046, 8.136], [4.528, 7.678, 17.071], [3.806, 1.177, 10.808], [6.298, 4.416, 10.269], [0.399, 8.081, 11.726], [2.962, 4.374, 10.499], [10.181, 6.757, 12.284], [4.391, 0.938, 9.33], [2.212, 8.828, 9.336], [1.685, 4.703, 9.516], [4.184, 5.686, 8.024], [3.09, 8.679, 10.689], [8.884, 2.545, 8.248], [4.571, 6.675, 5.627], [6.017, 2.934, 6.39], [1.333, 4.062, 6.631], [8.264, 1.036, 10.879], [2.038, 8.0, 11.748], [7.422, 6.587, 12.727], [3.694, 10.084, 11.313], [9.097, 10.41, 7.606], [1.967, 3.347, 11.382], [2.568, 8.235, 5.646], [2.322, 1.797, 10.993], [8.727, 3.839, 7.275], [10.485, 9.252, 12.762], [6.972, 1.132, 9.913], [7.56, 3.459, 6.185], [8.778, 5.993, 12.076], [10.188, 4.301, 6.638], [8.729, 2.496, 11.376], [1.618, 2.688, 5.796], [0.97, 7.788, 8.999], [1.347, 6.236, 9.193], [10.533, 9.28, 14.395], [4.386, 8.223, 7.723], [9.286, 10.278, 14.826], [6.209, 0.022, 7.642], [9.556, 0.603, 9.997], [0.701, 8.116, 7.464], [10.209, 9.089, 5.446], [0.653, 3.902, 10.532], [5.594, 3.801, 11.646], [6.171, 10.5, 6.012], [0.667, 1.459, 7.902], [8.449, 5.902, 10.492], [4.77, 2.359, 11.472], [4.215, 7.55, 10.26], [5.818, 1.536, 5.551], [7.659, 10.104, 5.436], [1.819, 3.884, 8.152], [4.148, 8.184, 6.1], [5.887, 1.155, 8.752], [1.2, 8.951, 6.16], [4.926, 4.071, 5.998], [9.696, 1.158, 8.492], [5.078, 9.391, 5.511], [1.954, 3.586, 12.95], [8.335, 3.191, 12.763], [1.77, 10.483, 6.172], [5.759, 2.565, 7.961], [1.77, 7.442, 20.855], [4.56, 2.267, 24.17], [0.56, 9.271, 22.582], [6.82, 4.03, 20.74], [7.241, 1.337, 15.976], [5.767, 9.315, 20.451], [7.226, 7.517, 23.067], [3.984, 5.629, 15.083], [4.563, 5.766, 24.169], [3.417, 0.518, 24.592], [3.999, 5.799, 18.843], [5.859, 7.516, 24.54], [1.317, 5.547, 18.708], [0.562, 5.769, 22.582], [5.811, 9.27, 22.584], [9.467, 0.625, 17.592], [0.608, 4.017, 24.537], [8.336, 2.267, 22.778], [8.339, 5.768, 22.777], [5.57, 2.31, 20.472], [6.952, 7.464, 20.945], [6.72, 3.309, 12.746], [4.254, 2.301, 18.838], [5.434, 5.799, 20.484], [4.494, 7.641, 20.528], [1.751, 0.527, 20.941], [8.667, 4.017, 24.59], [0.416, 2.097, 20.487], [5.808, 2.268, 22.583], [3.419, 7.518, 24.591], [1.999, 9.352, 19.057], [9.666, 7.609, 20.898], [0.557, 2.266, 22.579], [9.812, 2.266, 24.166], [3.416, 4.018, 24.594], [4.33, 2.704, 15.009], [5.858, 4.016, 24.539], [9.815, 9.266, 24.17], [7.404, 9.25, 19.09], [9.812, 5.766, 24.167], [0.61, 0.518, 24.539], [3.369, 7.828, 18.784], [1.975, 4.018, 23.066], [3.089, 9.268, 22.78], [0.498, 9.103, 20.4], [5.811, 5.767, 22.582], [2.061, 7.852, 16.975], [6.763, 1.988, 18.736], [1.174, 2.418, 15.601], [8.669, 0.519, 24.594], [4.562, 9.268, 24.168], [7.225, 0.517, 23.068], [4.244, 4.035, 20.626], [8.335, 7.371, 19.328], [4.98, 5.678, 16.862], [1.698, 2.224, 18.963], [3.086, 2.268, 22.781], [3.09, 5.766, 22.78], [2.838, 4.014, 19.086], [5.859, 0.519, 24.541], [1.975, 0.517, 23.065], [0.429, 5.902, 20.521], [3.38, 0.545, 17.079], [8.337, 9.268, 22.786], [1.977, 7.517, 23.066], [3.947, 8.212, 14.156], [8.668, 7.515, 24.593], [0.61, 7.519, 24.538], [7.225, 4.017, 23.066], [9.807, 0.26, 20.414], [8.269, 0.64, 19.189], [3.092, 0.558, 19.245], [9.188, 2.602, 19.626], [9.07, 4.601, 12.848], [4.536, 9.522, 18.841], [6.596, 6.005, 18.811], [1.441, 9.896, 14.922], [4.473, 0.574, 20.757], [1.038, 5.269, 15.637], [8.725, 2.259, 14.019], [9.099, 5.368, 19.931], [3.417, 9.328, 15.728], [5.57, 6.675, 13.741], [4.888, 5.027, 12.445], [3.428, 4.024, 17.088], [6.396, 6.209, 15.516], [6.669, 8.708, 14.123], [0.249, 6.781, 16.897], [6.14, 3.939, 17.113], [10.24, 7.878, 15.129], [1.42, 4.02, 20.861], [2.526, 3.97, 14.996], [5.186, 2.012, 16.708], [5.108, 0.153, 15.203], [9.736, 1.776, 15.917], [7.967, 4.166, 18.526], [10.145, 8.168, 18.59], [7.103, 0.094, 14.184], [8.804, 6.194, 17.578], [7.006, 0.601, 20.937]]}, "run_times": ["melt and quench of 2 cells with the learned potential PET-MAD, 64 runs (172 atoms): 2,159 to 5,336 s each on 4 vCPUs (AMD EPYC, Intel Xeon).", "r²SCAN relaxation, 128 runs (172 atoms): 265 to 5,356 s each on 16 vCPUs (AMD EPYC, Intel Xeon).", "HSE06 single point, 4 runs (172 atoms): 489 to 1,378 s each on 16 vCPUs (AMD EPYC, Intel Xeon)."]}